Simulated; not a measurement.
{"formula": "Mg2PaPuO8", "space_group": "Cmmm", "property": "electric field gradients and quadrupole couplings", "method": {"name": "r²SCAN", "program": "dft", "known_error": "In our tests on 74 crystals, none a known magnet or with a U, 83 quadrupole couplings lay typically 10% from the measured ones, but small ones can be far off, and in four salts with nearly degenerate d orbitals Fe's Mössbauer splittings were mostly 1.6 to 3 times too large."}, "notes": ["The gradients are for atoms at rest. Vzz is the tensor's principal value of largest size. A coupling is the size of eQVzz/h, for the isotope's tabulated quadrupole moment Q (Stone, IAEA, INDC(NDS)-0833, 2021). A site's number counts its element's sites in the structure's order.", "Spin–orbit coupling is left out, which can move the gradients at and beside Pa and Pu. In our tests it moved some heavy elements' by next to nothing, and Bi's in Bi₂Se₃ by over half.", "The gradients are those of the magnetic state, whose order, uneven filling of the orbitals or slight distortion can give a site a gradient or an asymmetry that the structure's symmetry forbids. Where it makes a site's atoms differ, the largest is given. An NQR line leaves out the hyperfine field of that order, which would split it.", "The remaining notes are on the crystal's structure and ground state.", "Few compounds of Pa have been made, so a missing competing phase is likelier than usual.", "A partly filled 5f shell has several states in r²SCAN, and a calculation can end in one that is up to 0.1 eV per atom above the lowest, with another gap and another ranking of the magnetic orders.", "r²SCAN puts the filled 5f levels of plutonium too high and the empty ones too low, so the real gap may be much wider than r²SCAN's, as it was by 1.5 to 2 eV in our tests of three dioxides.", "With spin–orbit coupling a gap in r²SCAN is usually too narrow, so it needn't be nearer the real one than the gap without.", "r²SCAN can choose the wrong magnetic order, or give one to a crystal that really has none."], "caution": "Some of these results are doubtful; see the notes after them.", "values": {"sites": {"Mg": {"Vzz_1e21_V_per_m2": -1.59, "asymmetry": 0.86, "Vzz_axis": "along b (towards a neighbouring O)", "isotope": "25Mg", "quadrupole_coupling_size_MHz": 7.64, "highest_NQR_line_MHz": 2.07}, "Pa": {"Vzz_1e21_V_per_m2": null}, "Pu": {"Vzz_1e21_V_per_m2": null}, "O1": {"Vzz_1e21_V_per_m2": -1.19, "asymmetry": 0.7, "isotope": "17O", "quadrupole_coupling_size_MHz": 0.734, "highest_NQR_line_MHz": 0.204}, "O2": {"Vzz_1e21_V_per_m2": 5.46, "asymmetry": 0.07, "isotope": "17O", "quadrupole_coupling_size_MHz": 3.38, "highest_NQR_line_MHz": 1.01}, "O3": {"Vzz_1e21_V_per_m2": 4.3, "asymmetry": 0.99, "isotope": "17O", "quadrupole_coupling_size_MHz": 2.66, "highest_NQR_line_MHz": 0.706}}}, "structure": {"cell": {"a": 6.589, "b": 6.628, "c": 6.948}, "sites": [["Mg", "4k", 0, 0, 0.2429], ["Pa", "2b", 0.5, 0, 0], ["Pu", "2c", 0.5, 0, 0.5], ["O", "4g", 0.1942, 0, 0], ["O", "4h", 0.2125, 0, 0.5], ["O", "8n", 0, 0.3051, 0.2699]], "relaxed_in": "r²SCAN", "starting_structure": "a calculated one from the Alexandria database"}, "ground_state": {"method": "r²SCAN", "program": "dft", "energy_above_hull_meV_per_atom": 51, "magnetic_order": "antiferromagnetic"}, "notes_on_the_results": {"notes": ["In 10²¹ V/m², Vzz comes out as +70.8 (asymmetry 0.23) at Pa and −87.9 (asymmetry 0.26) at Pu. That isn't given as a value, since the f shell may be partly filled, and this calculation can't be relied on for which of its orbitals are filled.", "Where the asymmetry is near 1, Vzz's sign and axis say little.", "The remaining notes are on the crystal's structure and ground state.", "The ground state's moments on plutonium are the spins alone, without the orbital moments that spin–orbit coupling brings. The real moments on plutonium, and their order, may be quite different, or they may vanish."]}, "run_times": {"this_property": ["r²SCAN single point with electric field gradients (24 atoms, 128 k-points, spin-polarised): 34 s on 16 vCPUs (Intel Xeon)."]}}